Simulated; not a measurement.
{"material": "Cmcm ZrGe₂(010) on Fd-3m ZrW₂(100)", "family": "joints between two conductors", "design": {"substrate": "ZrW2", "film": "ZrGe2", "fit": 1}, "method": "One abrupt interface between two stoichiometric slabs in vacuum, at 0 K, with the film strained to the substrate. Indices are on the axes of each space group's standard setting. Each crystal was relaxed beforehand in r²SCAN+rVV10 in VASP. The learned potential PET-MAD ranked its faces and endings, and with D3 chose the arrangement, and but for magnetic metals and some other magnets set the film's thinning and inner displacements and each slab's far face, which DFT holds as they are. r²SCAN+rVV10 in our DFT code (PAW, 480 eV, dipole correction) relaxed up to 6 Å on each side of the interface, and the same atoms of each slab alone, for up to three pairs of endings. The values are those of the pair with the highest work of separation less the cost of its two cuts, which is the potential's less what the bare slabs gain in DFT.", "check_against_measurements": {"summary": "The works were compared with published values for 30 pairs. The 6 pairs of solid elements, whose values rest on estimated surface energies, were 0.27 J/m² off (root mean square), but the 24 of a metal on a carbide, nitride or boride, mostly measured as liquid drops and then raised by 28% (the median by which the solid metals' calculated surface energies exceed their liquids' measured surface tensions), were 1.3 J/m² too high on average, and their differences hardly beat predicting none (1.15 against 1.26 J/m²). The work functions of 41 faces, nearly all of elements, were 0.31 eV off, and 0.11 eV too low on average. Works between other compounds, and the distance, are unchecked. About a fifth of the library was added after this comparison: most of its magnets, ordered alloys and semimetals, every crystal of over 24 atoms, and those with Pr, Nd or a noble gas.", "properties": {"work of separation": {"bar": "missed, with an error in a change of 1.18 J/m², against a bar of 0.45 and 1.44 for predicting no change", "least_change_taken_as_resolved": "1.45 J/m²"}, "contact potential": {"bar": "missed, with an error in a change of 0.41 eV, against a bar of 0.30 and 0.82 for predicting no change", "least_change_taken_as_resolved": "0.45 eV"}}}, "warnings": ["Nothing tests how far the two crystals would react in time, or whether this interface could be grown. Other faces, endings or oxygen contents can give very different values."], "substrate": {"formula": "ZrW2", "space_group": "Fd-3m", "lattice_lengths_A": [7.607, 7.607, 7.607], "face": "(100)", "cells_in_the_ending": 1, "outer_planes_before_relaxing": "W₂, Zr at 1.0 Å, W₂ at 1.9 Å, Zr at 2.9 Å", "on_the_relaxed_bare_face": "each element's outermost atom lies at a depth of 0.0 Å for W and 0.8 Å for Zr", "bare_work_function_eV": 4.18}, "film": {"formula": "ZrGe2", "space_group": "Cmcm", "lattice_lengths_A": [3.81, 15.131, 3.762], "face": "(010)", "cells_in_the_ending": 1, "outer_planes_before_relaxing": "Ge, Zr at 0.7 Å, Ge₂ at 2.9 Å", "on_the_relaxed_bare_face": "each element's outermost atom lies at a depth of 0.0 Å for Ge and 0.6 Å for Zr", "note": "The lattice lengths are the unstrained crystal's, and the bare levels the strained film's.", "bare_work_function_eV": 4.29}, "fit": "2 cells of ZrGe₂(010) on 1 of ZrW₂(100), with [10-1] along [011], in 28.9 Å² and 45 atoms; the film is strained by +1.1% and −0.2% in the plane and −0.2% along its normal", "values": {"work_of_separation_J_per_m2": 4.42, "shortest_distance_across_A": 2.55, "contact_potential_eV": 0.11}, "standard_errors": {"work_of_separation_J_per_m2": 0.01, "contact_potential_eV": 0.49, "shortest_distance_across_A": 0.05}, "definitions": {"work_of_separation_J_per_m2": "The energy to part the interface into two relaxed slabs, with the film still strained.", "shortest_distance_across_A": "The shortest distance between an atom of the substrate and one of the film.", "contact_potential_eV": "The film's work function less the substrate's, on the bare faces that join.", "standard_errors": "Rough allowances for tied endings, a field in a slab, charge in r²SCAN's bands or a semimetal's gap on the k-mesh. They aren't statistical, and leave out the method's own error."}, "search": ["the learned potential PET-MAD, with D3's dispersion, relaxed 48 placings of 6 pairs of endings, and has a work of separation of 4.51 J/m² for this one", "ZrW₂ ends, before relaxing and in one cell of its face, in W₂, Zr at 1.0 Å, W₂ at 1.9 Å, Zr at 2.9 Å", "ZrGe₂ ends, before relaxing and in one cell of its face, in Ge, Zr at 0.7 Å, Ge₂ at 2.9 Å"], "other_endings": ["in the same DFT with ZrGe₂ ending in Zr, Ge at 0.7 Å, Ge at 2.5 Å, which ranks 0.06 J/m² behind: contact potential −0.47 eV and work of separation 4.43 J/m², with a bare work function of 3.71 eV for ZrGe₂ and Ge–W nearest across (its joined cell's furthest atom, of Zr, moved 1.68 Å; less sure, for a rearranged joined cell)", "in the same DFT with ZrGe₂ ending in Ge₂, Zr at 2.2 Å, Ge at 2.9 Å, which ranks 0.06 J/m² behind: contact potential +1.09 eV and work of separation 4.44 J/m², with a bare work function of 5.27 eV for ZrGe₂ and Ge–W nearest across (its joined cell's furthest atom, of Ge, moved 0.15 Å)", "another pair of endings ties with the first, in this ranking or in the potential's alone, so its values could have come first"], "bonding": "shortest distance across 2.55 Å (Ge–W, the film's atom first); contacts within 1.17 times their covalent radii and 0.7 Å of both atoms' shortest: Ge–W 17.3 per nm² at 2.55–3.08 Å, Ge–Zr 3.5 per nm² at 2.90 Å, Zr–W 13.8 per nm² at 3.08–3.12 Å, Zr–Zr 3.5 per nm² at 3.51 Å", "structure": {"cell_A": [[5.379, 0.0, 0.0], [0.0, 5.379, 0.0], [0.0, 0.0, 40.32]], "symbols": "Zr W W Zr W W Zr W W Zr W W Zr W W Zr W W Zr W W Ge Zr Ge Ge Zr Ge Ge Zr Ge Ge Zr Ge Ge Zr Ge Ge Zr Ge Ge Zr Ge Ge Zr Ge", "substrate_atoms": 21, "positions_from_the_learned_potential_A": [[0.01, 2.69, 6.66], [2.7, 1.33, 7.43], [2.7, 4.05, 7.43], [0.01, 5.37, 8.33], [1.35, 2.69, 9.28], [4.04, 2.69, 9.28], [2.69, 5.38, 10.22], [0.0, 4.04, 11.17], [0.0, 1.34, 11.17], [2.69, 2.69, 12.13], [4.03, 0.0, 13.08], [1.34, 0.0, 13.08], [5.38, 2.69, 14.02], [2.69, 1.34, 14.99], [2.69, 4.04, 14.99], [0.0, 0.0, 15.92], [1.35, 2.69, 16.89], [4.03, 2.69, 16.85], [2.7, 0.0, 17.86], [0.02, 4.06, 18.72], [0.02, 1.32, 18.72], [2.57, 1.35, 33.66], [5.26, 1.35, 33.02], [3.92, 2.69, 30.87], [1.23, 2.69, 30.87], [2.57, 1.35, 28.67], [2.57, 4.04, 27.95], [1.22, 2.69, 26.21], [3.91, 2.69, 25.49], [5.24, 1.34, 23.31], [2.59, 1.35, 23.28], [1.16, 2.69, 21.19], [3.34, 2.69, 19.56], [5.26, 4.04, 33.66], [2.57, 4.04, 33.02], [1.23, 0.01, 30.87], [3.92, 0.0, 30.87], [5.26, 4.04, 28.67], [5.26, 1.35, 27.95], [3.91, 0.0, 26.21], [1.22, 0.0, 25.49], [2.58, 4.03, 23.28], [5.24, 4.04, 23.31], [3.96, 0.0, 21.11], [1.35, 0.0, 20.43]], "relaxed_positions_A": [[0.01, 2.69, 6.66], [2.7, 1.33, 7.43], [2.7, 4.05, 7.43], [0.01, 5.37, 8.33], [1.35, 2.69, 9.28], [4.04, 2.69, 9.28], [2.69, 5.38, 10.22], [0.0, 4.04, 11.17], [0.0, 1.34, 11.17], [2.69, 2.69, 12.13], [4.03, 0.0, 13.08], [1.34, 0.0, 13.08], [5.37, 2.69, 14.02], [2.69, 1.34, 14.99], [2.69, 4.04, 14.99], [-0.0, 0.0, 15.92], [1.34, 2.69, 16.88], [4.01, 2.69, 16.88], [2.7, 0.0, 17.88], [0.02, 4.08, 18.7], [0.02, 1.3, 18.7], [2.58, 1.35, 33.72], [5.27, 1.35, 33.09], [3.93, 2.69, 30.94], [1.24, 2.69, 30.94], [2.59, 1.34, 28.74], [2.58, 4.03, 28.01], [1.24, 2.69, 26.27], [3.92, 2.69, 25.55], [5.25, 1.34, 23.37], [2.58, 1.36, 23.34], [1.17, 2.69, 21.21], [3.62, 2.69, 19.94], [5.27, 4.04, 33.72], [2.58, 4.03, 33.09], [1.24, 0.0, 30.94], [3.93, 0.0, 30.94], [5.27, 4.03, 28.74], [5.27, 1.34, 28.01], [3.93, 0.0, 26.27], [1.24, 0.0, 25.55], [2.58, 4.02, 23.35], [5.25, 4.04, 23.37], [3.96, -0.0, 21.15], [1.36, 0.0, 20.45]], "largest_force_eV_per_A": 0.058}, "run_times": ["structure search with the learned potential PET-MAD and D3 (45 atoms): 104 s on 16 vCPUs (AMD EPYC).", "r²SCAN+rVV10 relaxation of a slab in our DFT code, 7 runs (21 to 45 atoms): 21 to 188 s each on 16 vCPUs (AMD EPYC, Intel Xeon).", "r²SCAN+rVV10 single point of a slab in our DFT code, 7 runs (21 to 45 atoms): 12 to 126 s each on 16 vCPUs (AMD EPYC, Intel Xeon)."]}